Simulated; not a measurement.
{"formula": "Y4CoZn3", "space_group": "P4/mmm", "property": "orbital make-up of the electronic states", "method": {"name": "r²SCAN, with Löwdin's projections of the states", "program": "our DFT code", "known_error": "In our tests on 61 crystals, our DFT code and VASP agreed within 0.05 eV on a centre and 1 point on a share nine times in ten, but another choice of orbitals often changes a share by 10 to 60% of itself, and typically moves a centre by 0.1 eV, or by 0.3 for an early metal's d and 0.7 for a metal's p."}, "notes": ["Our DFT code projects the states on free atoms' orbitals, made orthogonal by Löwdin's method, and our own script averages over energy, so counts and shares are approximate.", "A shell's centre is the mean energy of the middle 80% of its filled states, over all its element's atoms, and its marks are the means around their 10% and 90% points. Its count includes its share of the bonds, so a formally empty shell has one too.", "In our tests against measurement (in arXiv:1505.05245 and arXiv:2007.11150), r²SCAN put the d states of Zn and Cd 1.6 to 3.2 eV too high.", "Energies are from the Fermi level, and states are counted down to −12 eV, or −17 for Y 4d and Zn 3d. A shell may have gaps between its marks, so its centre is a mean and needn't be a level. Weight in a distant band can pull a mark far out, and the centre too.", "Densities of states are of both spins, and are converged to about 5%, except beside narrow peaks and in dips. Those at the Fermi level are averaged over about 0.1 eV, so beside a steep edge they take in its tail.", "The rest of the states lies in shells that aren't named, such as most elements' outer s, or in no orbital, as between the atoms. Most metals' empty p shells aren't projected on, so their neighbours' counts and shares take in part of that weight.", "The d shell of Y is wide enough to take in part of the neighbours' states, so its weight in the filled states and at the Fermi level can be too high.", "The remaining notes are on the crystal's structure and ground state.", "r²SCAN can give a metal moments that are too large, or that the real one lacks, and can choose the wrong order."], "caution": "The crystal's structure or ground state is in some doubt; see the notes after the results.", "structure": {"cell": {"a": 3.516, "c": 14.165}, "sites": [["Y", "2g", 0, 0, 0.1155], ["Y", "2g", 0, 0, 0.3727], ["Co", "1c", 0.5, 0.5, 0], ["Zn", "1d", 0.5, 0.5, 0.5], ["Zn", "2h", 0.5, 0.5, 0.2448]], "relaxed_in": "r²SCAN", "starting_structure": "a calculated one from the Alexandria database"}, "values": {"filled_shells": {"Y 4d": {"electrons_per_atom": 2.5, "centre_eV": -1.7, "lower_mark_eV": -4.4, "upper_mark_eV": -0.3}, "Co 3d": {"electrons_per_atom": 7.8, "centre_eV": -1.84, "lower_mark_eV": -2.9, "upper_mark_eV": -0.9}, "Zn 3d": {"electrons_per_atom": 9.9, "centre_eV": -7.2, "lower_mark_eV": -7.3, "upper_mark_eV": -7.1}}, "states_at_the_fermi_level_per_eV_per_atom": 0.71, "mean_states_per_eV_per_atom_in_ranges_from_the_fermi_level": {"−1.5 to 0 eV": 0.9, "−0.3 to 0 eV": 0.73, "0 to 0.3 eV": 0.7, "0 to 1.5 eV": 0.56}, "shares_at_the_fermi_level_percent": {"Y 4d": 68, "Co 3d": 4, "Zn 3d": 1, "the rest": 28}, "states_at_the_fermi_level_per_eV_per_atom_of_its_element": {"Y 4d": 0.95, "Co 3d": 0.21, "Zn 3d": 0.018}}, "ground_state": {"method": "r²SCAN", "program": "our DFT code", "energy_above_hull_meV_per_atom": 0, "magnetic_order": "antiferromagnetic", "kind_of_order_is_decided_in_this_method": false}, "notes_on_the_results": {"notes": ["Within 1.5 eV of the Fermi level the density of states, per eV and atom and averaged over about 0.1 eV, is highest (1.37) at −1.20 eV. It stays above half of that from −1.58 to −0.68 eV, which reaches beyond those 1.5 eV. Within 1.5 eV of the Fermi level it is lowest (0.41) at +0.65 eV.", "The remaining notes are on the crystal's structure and ground state.", "The magnetic order is undecided, since the lowest states are too close to rank with confidence."]}, "run_times": {"this_property": ["Our DFT code, r²SCAN single point with density of states (32 atoms, 300 k-points, 1,083-point k-mesh for the density of states, spin-polarised): 5.8 min on 16 vCPUs (AMD EPYC)."]}}